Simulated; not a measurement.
{"formula": "NaGa3Te5", "space_group": "R32", "property": "Bader charges", "method": {"name": "r²SCAN+rVV10, with Bader's analysis of the density", "program": "our DFT code", "known_error": "In our tests on over 100 crystals, our DFT code's and VASP's mean charges of an element differed by 0.01 e in the median, and by about 0.3 e at most, in perchlorates, where our DFT code's match a calculation with all the electrons."}, "notes": ["Sites are numbered by element in the order of the structure's list, and are given only where an element's atoms differ by 0.05 e or more.", "A Bader charge is not an oxidation state: in a salt it's usually smaller, and in an alloy it also counts how the atoms share the space.", "Our own script averages the atoms' charges, and gives any maximum of the density on a bond between two like atoms of a non-metal or metalloid to those atoms.", "The values leave out spin–orbit coupling.", "The remaining notes are on the crystal's structure and ground state.", "The gap in r²SCAN+rVV10 is typically 20 to 30% too narrow, by our tests.", "With spin–orbit coupling a gap in r²SCAN+rVV10 is usually too narrow, so it needn't be nearer the real one than the gap without."], "caution": "The crystal's structure or ground state is in some doubt; see the notes after the results.", "structure": {"cell": {"a": 14.636, "c": 17.793}, "sites": [["Na", "3a", 0, 0, 0], ["Na", "9e", 0.2552, 0, 0.5], ["Ga", "18f", 0.0042, 0.59, 0.7477], ["Ga", "18f", 0.0759, 0.8863, 0.2624], ["Te", "6c", 0, 0, 0.3276], ["Te", "9d", 0.4214, 0, 0], ["Te", "9e", 0.8283, 0, 0.5], ["Te", "18f", 0.0344, 0.5682, 0.3964], ["Te", "18f", 0.0619, 0.1907, 0.1214]], "relaxed_in": "r²SCAN+rVV10", "starting_structure": "a measured one from the Crystallography Open Database"}, "values": {"mean_charges_e": {"Na": 0.85, "Ga": 0.68, "Te": -0.58}, "charges_of_unlike_sites_e": {"Te1": -0.47, "Te2": -0.66, "Te3": -0.62, "Te4": -0.47, "Te5": -0.66}, "mean_basin_volumes_Å3": {"Na": 10.5, "Ga": 17.2, "Te": 42.6}}, "ground_state": {"method": "r²SCAN+rVV10", "program": "our DFT code", "energy_above_hull_meV_per_atom": 0, "magnetic_order": "none"}, "notes_on_the_results": {"notes": ["The remaining notes are on the crystal's structure and ground state.", "The ground state's band edges weren't searched for again with spin–orbit coupling, so its gap with that may be too wide."]}, "run_times": {"this_property": ["Our DFT code, r²SCAN+rVV10 single point with Bader charges (36 atoms, 54 k-points): 1.9 min on 16 vCPUs (Intel Xeon)."]}}